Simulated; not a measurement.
{"formula": "Cs2NaTbCl6", "space_group": "Fm-3m", "property": "electric field gradients and quadrupole couplings", "method": {"name": "r²SCAN+rVV10", "program": "our DFT code", "known_error": "In our tests on 74 crystals, 83 quadrupole couplings of various elements lay typically 10% from the measured ones, and within 25% four times in five, though small ones can be far off."}, "notes": ["The gradients are for atoms at rest. Vzz is the tensor's principal value of largest size. A coupling is the size of eQVzz/h, for the isotope's tabulated quadrupole moment Q (Stone, IAEA, INDC(NDS)-0833, 2021).", "Any hyperfine field from the 4f moments of Tb is left out.", "The remaining notes are on the crystal's structure and ground state.", "Tb is calculated as trivalent, with its 4f electrons held in the core, so their moment and levels are left out. Its PAW file is pslibrary's, regenerated with an added f projector that was set by agreement with VASP.", "The gap in r²SCAN+rVV10 is usually too narrow, but the 4f levels that are left out, above all Pr's and Tb's, can really lie inside a wide gap, and make the real one narrower still."], "structure": {"cell": {"a": 10.658}, "sites": [["Cs", "8c", 0.25, 0.25, 0.25], ["Na", "4a", 0, 0, 0], ["Tb", "4b", 0.5, 0.5, 0.5], ["Cl", "24e", 0.2535, 0, 0]], "relaxed_in": "r²SCAN+rVV10", "starting_structure": "a calculated one from the Materials Project"}, "values": {"sites": {"Cs": {"Vzz_1e21_V_per_m2": 0.0}, "Na": {"Vzz_1e21_V_per_m2": 0.0}, "Tb": {"Vzz_1e21_V_per_m2": 0.0}, "Cl": {"Vzz_1e21_V_per_m2": 2.91, "asymmetry": 0.0, "Vzz_axis": "along ⟨100⟩ (along its bonds to Na and Tb)", "isotope": "35Cl", "quadrupole_coupling_size_MHz": 5.75, "highest_NQR_line_MHz": 2.87}}}, "ground_state": {"method": "r²SCAN+rVV10", "program": "our DFT code", "energy_above_hull_meV_per_atom": 0, "magnetic_order_without_4f_moments": "none"}, "notes_on_the_results": {"notes": ["Among the atoms of Cl, Vzz lies along 3 different directions.", "By Löwdin's projections, Cl's p orbital along the axis of Vzz holds 1.81 electrons, and the two across it 1.85 each on average. These counts move charge from anions to cations, so they compare only between sites with like neighbours, and to about 0.03 electron. In our tests an imbalance of under 0.2 electron followed the gradient poorly."]}, "run_times": {"this_property": ["Our DFT code, r²SCAN+rVV10 single point with electric field gradients (10 atoms, 5×5×5 k-mesh): 10 s on 4 vCPUs (AMD EPYC).", "Our DFT code, r²SCAN+rVV10 single point (10 atoms, 5×5×5 k-mesh): 13 s on 4 vCPUs (AMD EPYC).", "Together these used 92 vCPU-seconds."]}}